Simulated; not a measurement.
{"formula": "PrFe4P12", "space_group": "Im-3", "property": "relaxed structure and ground state", "method": {"name": "RPBE", "program": "our DFT code", "in_general": "The crystal is relaxed with density functional theory in our DFT code, a plane-wave PAW code, using RPBE, a GGA functional, with spin. DFT starts from a learned potential's guess (PET-MAD or PET-OMat) where that lies near the starting structure, and from the starting structure too where the guess goes far. A few collinear magnetic orders are tried wherever a moment survives, and the relaxation keeps the starting symmetry unless such an order lowers it. All this is at 0 K, for perfectly ordered crystals, without zero-point energy, spin–orbit coupling, a Hubbard U or long-range dispersion forces.", "caveats": ["Holding 4f in the core can leave false steps in formation energy against La and Lu, which keep it in the valence. We haven't measured them in RPBE. A frozen 4f shell overstates the lanthanides' contraction. In our r²SCAN tests against measured cells, insulators' volumes were typically 2% too large with Pr or Nd and 1 to 2% too small with Dy to Tm, against 0.5% too large with Y, La or Lu.", "Our PAW files hold the 4f electrons of Pr in the core, as those of a trivalent ion, so its 4f moments and levels are left out unless a method treats that shell by name."]}, "notes": ["Pr is calculated as trivalent, with its 4f electrons held in the core, so their moment and levels are left out. Its PAW file is pslibrary's, regenerated by Quantum ESPRESSO 7.5's atomic code with an added f projector that was set by agreement with VASP.", "Holding 4f in the core can leave false steps in formation energy against La and Lu, which keep it in the valence. We haven't measured them in RPBE. A frozen 4f shell overstates the lanthanides' contraction. In our r²SCAN tests against measured cells, insulators' volumes were typically 2% too large with Pr or Nd and 1 to 2% too small with Dy to Tm, against 0.5% too large with Y, La or Lu."], "values": {"volume_Å3_per_atom": 14.33, "density_g_per_cm3": 5.02, "formation_energy_eV_per_atom": -0.53, "band_gap_eV": 0.0, "magnetic_order_without_4f_moments": "none"}, "structure": {"cell": {"a": 7.869}, "sites": [["Pr", "2a", 0, 0, 0], ["Fe", "8c", 0.25, 0.25, 0.25], ["P", "24g", 0, 0.1515, 0.3534]], "relaxed_in": "RPBE", "starting_structure": "a measured one from the Crystallography Open Database", "before_relaxation": {"space_group": "Im-3", "cell": {"a": 7.813}, "sites": [["Pr", "2a", 0, 0, 0], ["Fe", "8c", 0.25, 0.25, 0.25], ["P", "24g", 0, 0.1508, 0.3521]]}}, "measured": ["Measured at an unlisted temperature: a = 7.813 Å (Journal of Alloys and Compounds 323, 516, 2001; COD 1526596). The relaxed volume is 2.2% larger. In the measured cell, the relaxed fractional coordinates put every atom within 0.02 Å of its measured place."], "notes_on_the_results": {"notes": ["Relaxed PrFe₄P₁₂: space group Im-3, 17 atoms in the primitive cell, 14.33 Å³ per atom, 5.02 g/cm³", "Neighbours: Pr has 12 P at 3.03 Å and 8 Fe at 3.41 Å [distorted PrP₁₂ icosahedron]. Fe has 6 P at 2.27 Å and 2 Pr at 3.41 Å [FeP₆ octahedron, angles 82 to 98°]. P has 2 Fe at 2.27 Å, 2 P at 2.31 and 2.38 Å and 1 Pr at 3.03 Å. The shortest Fe–Fe distance is 3.93 Å.", "Formation energy: −0.530 eV per atom, from double hcp Pr (space group P6_3/mmc), ferromagnetic bcc Fe (space group Im-3m) and black P (space group Cmce; measured enthalpies start from red P or else from white P, which lies higher).", "Magnetism: no moments. No lower state came from starting with parallel or opposed spins. Pr's 4f moment is left out, since its 4f electrons are held in the core.", "Band gap (RPBE): none, so it is a metal. The density of states at the Fermi level, averaged over about 0.1 eV, is 0.41 per eV per atom."]}, "run_times": {"this_calculation": ["Our DFT code, RPBE single point, 8 runs: from 5 s (17 atoms, 5×5×5 k-mesh, light settings) to 38 s (17 atoms, 108 k-points, spin-polarised, light settings) on 4 vCPUs (Intel Xeon), summing to 2.9 min.", "Our DFT code, RPBE single point, 2 runs (spin-polarised, light settings): 11 s (34 atoms, 54 k-points) and 13 s (17 atoms, 5×5×5 k-mesh) on 16 vCPUs (AMD EPYC).", "Our DFT code, RPBE relaxation (17 atoms, 6×6×6 k-mesh, 5 steps): 21 s on 16 vCPUs (Intel Xeon).", "Our DFT code, RPBE single point with band energies (17 atoms, 6×6×6 k-mesh, bands at 57 k-points): 57 s on 4 vCPUs (Intel Xeon).", "Together these used 27 vCPU-minutes."]}}